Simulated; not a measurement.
{"property": "segregation of a dopant, solute or vacancy to a planar fault", "host": "Rh", "host_structure": "fcc", "fault": "coherent twin boundary on (1 1 1)", "guest": "Pb on a site of Rh", "series": ["Guests on sites of Rh at the coherent twin boundary on (1 1 1) in fcc Rh"], "definition": "A segregation energy is that of the cell with the guest at a site, less that with it at the reference, 8.8 Å from the fault's middle. A negative one means that the fault binds the guest.", "method": "r²SCAN, with plane waves and PAW, in a fixed periodic cell of 192 sites, in which the faults lie 18 Å apart and the guest 9.3 Å from its images. The learned potential PET-MAD, which knows no charge, relaxed 15 starts, with the guest or its neighbours pushed off each site. r²SCAN relaxed every atom, from each ideal site, keeping each start's symmetry. The plane waves faded out smoothly about a cutoff of 450 eV, with Gaussian smearing of 0.2 eV, and energies are taken to zero width. It was relaxed on 4×4×1 k-points, and its energy is on 7×7×2. The DFT code's search for lower electronic states ran on each final structure, on the coarser mesh, and included magnetic ones. PBEsol and RPBE repeated the main sites as single points on r²SCAN's structures, at 360 and 360 eV. The structures were scaled by 0.995 for PBEsol and 1.014 for RPBE, which brings the pure host to that functional's own volume. There is no spin–orbit coupling, and no vibration or temperature. Neighbours are listed out to 3.28 Å, or to 1.22 times the nearest one's distance if that is more.", "known_errors": "No segregation energy has been checked directly. The changes that they imply in an intrinsic fault's energy missed their check against four measured alloys of Cu and Ag, with 5 to 10% of solute: all fell, as measured, but the median error was 75% (8 mJ/m²), and the three of Cu fell too far. Wider or longer cells, or denser k-meshes, moved the energies of ten substitutional solutes in nonmagnetic elemental metals by 0.005 eV (5%) on average, and at most by 0.02. Larger cells weren't tried in compounds. A search with three times the starts and no symmetry changed one of 13 cases drawn at random, none of them an interstitial, by over 0.01 eV. That was Ni in TiN, by 0.06, which can leave its site in several directions. A metal's expansion is an estimate, corrected by the finer mesh's stress and a guessed stiffness, and can differ by 0.05 Å from its relaxed structure's.", "segregation_energy_on_the_site_nearest_the_fault's_middle_eV": {"r2SCAN": -0.038, "PBEsol": -0.039, "RPBE": -0.034}, "agreement": "The methods agree on the sign. They span 0.005, or 14% of their mean size.", "lowest_site_near_the_fault": {"height_ang": -2.2, "segregation_energy_eV": {"r2SCAN": -0.043, "PBEsol": -0.035, "RPBE": -0.033}}, "sites": [{"height_ang": 0.0, "segregation_energy_eV": {"r2SCAN": -0.038, "PBEsol": -0.039, "RPBE": -0.034}, "r2SCAN": {"without_the_guest": {"stacking": "hexagonal", "neighbours_ang": "6 Rh at 2.688, 6 Rh at 2.693", "bader_charge_e": -0.01}, "neighbours_ang": "6 Rh at 2.749, 6 Rh at 2.766", "move_off_the_site_ang": 0.0, "bader_charge_e": 0.59, "segregation_on_the_coarser_mesh_eV": -0.037}}, {"height_ang": -2.2, "segregation_energy_eV": {"r2SCAN": -0.043, "PBEsol": -0.035, "RPBE": -0.033}, "r2SCAN": {"without_the_guest": {"stacking": "cubic", "neighbours_ang": "3 Rh at 2.682, 6 Rh at 2.688, 3 Rh at 2.693", "bader_charge_e": 0.01}, "neighbours_ang": "6 Rh at 2.745, 6 Rh at 2.768", "move_off_the_site_ang": 0.01, "bader_charge_e": 0.61, "segregation_on_the_coarser_mesh_eV": -0.062}}, {"height_ang": -4.39, "segregation_energy_eV": {"r2SCAN": 0.039}, "r2SCAN": {"without_the_guest": {"stacking": "cubic", "neighbours_ang": "3 Rh at 2.682, 9 Rh at 2.688", "bader_charge_e": 0.0}, "neighbours_ang": "6 Rh at 2.746, 6 Rh at 2.764", "move_off_the_site_ang": 0.01, "bader_charge_e": 0.6, "segregation_on_the_coarser_mesh_eV": 0.033}}, {"height_ang": -6.58, "segregation_energy_eV": {"r2SCAN": 0.003}, "r2SCAN": {"without_the_guest": {"stacking": "cubic", "neighbours_ang": "12 Rh at 2.688", "bader_charge_e": 0.0}, "neighbours_ang": "6 Rh at 2.747, 6 Rh at 2.768", "move_off_the_site_ang": 0.0, "bader_charge_e": 0.6, "segregation_on_the_coarser_mesh_eV": 0.001}}, {"height_ang": -8.78, "role": "the reference", "stands_at_eV": 0.0, "r2SCAN": {"without_the_guest": {"stacking": "cubic", "neighbours_ang": "12 Rh at 2.688", "bader_charge_e": 0.0}, "neighbours_ang": "6 Rh at 2.747, 6 Rh at 2.767", "move_off_the_site_ang": 0.0, "bader_charge_e": 0.6}}], "change_in_the_fault's_energy_for_each_percent_of_those_sites_mJ_per_m2": {"about": "It's an estimate for dilute guests spread at random, with no segregation. One part sums the energies on the 5 atomic planes of Rh nearest the fault, and is uncertain by about 0.6, from the reference alone. The other is from the fault's own stress, as each per cent changes the lattice by +0.199%, taken as alike along all axes.", "r2SCAN": -2.6, "its_parts": {"from_the_sites": -1.1, "from_the_lattice": -1.4}}, "relaxation_volume_at_the_reference_from_the_cell's_pressure_r2SCAN_ang3": 8.2, "clean_fault_r2SCAN": {"energy_mJ_per_m2": 118, "expansion_along_the_normal_ang": 0.0, "volume_for_each_site_ang3": 13.73}, "perfect_crystal_r2SCAN": {"space_group": "Fm-3m (225)", "unstrained_cell_to_which_the_indices_refer": {"a_ang": 3.801, "b_ang": 3.801, "c_ang": 3.801, "alpha": 90.0, "beta": 90.0, "gamma": 90.0}, "bulk_modulus_at_fixed_shape_and_sites_GPa": 281}, "structures_r2SCAN": {"about": "The atoms are those nearest the guest, in Å from it, with z along the fault's normal.", "cell_ang": [[8.063, -4.655, 0.0], [0.0, 9.311, 0.0], [0.0, 0.0, 35.118]], "at_a_height_of_0.0_ang": ["Pb 0.000 0.000 0.000", "Rh 1.369 2.384 0.000", "Rh 2.749 -0.007 0.000", "Rh -1.380 -2.377 0.000", "Rh 1.380 -2.377 0.000", "Rh -2.749 -0.007 0.000", "Rh -1.369 2.384 0.000", "Rh -1.377 0.795 -2.264", "Rh -1.377 0.795 2.264", "Rh 0.000 -1.589 -2.264", "Rh 0.000 -1.589 2.264", "Rh 1.377 0.795 -2.264", "Rh 1.377 0.795 2.264", "Rh -2.686 -1.551 -2.213", "Rh -2.686 -1.551 2.213", "Rh 2.686 -1.551 -2.213", "Rh 2.686 -1.551 2.213", "Rh 0.000 3.101 -2.213", "Rh 0.000 3.101 2.213", "Rh 4.027 2.325 0.000", "Rh 0.000 -4.650 0.000", "Rh -4.027 2.325 0.000", "Rh -2.694 3.107 -2.218", "Rh -2.694 3.107 2.218", "Rh 1.344 -3.886 -2.218", "Rh 1.344 -3.886 2.218", "Rh -1.346 -0.777 -4.411", "Rh -1.346 -0.777 4.411", "Rh 0.000 1.554 -4.411", "Rh 0.000 1.554 4.411"], "at_the_reference": ["Pb 0.000 0.000 0.000", "Rh 1.373 2.379 0.000", "Rh 2.747 0.000 0.000", "Rh -1.373 -2.379 0.000", "Rh 1.373 -2.379 0.000", "Rh -2.747 0.000 0.000", "Rh -1.373 2.379 0.000", "Rh 1.377 0.795 -2.265", "Rh -1.377 -0.795 2.265", "Rh 1.377 -0.795 2.265", "Rh 0.000 -1.590 -2.265", "Rh 0.000 1.590 2.265", "Rh -1.377 0.795 -2.265", "Rh 2.683 1.549 2.203", "Rh -2.683 -1.549 -2.203", "Rh 0.000 -3.098 2.203", "Rh 2.683 -1.549 -2.203", "Rh -2.683 1.549 2.203", "Rh 0.000 3.098 -2.203", "Rh 4.032 2.328 0.000", "Rh 0.000 4.655 0.000", "Rh 4.032 -2.328 0.000", "Rh 2.696 -3.107 2.210", "Rh 1.343 -3.888 -2.210", "Rh -1.343 3.888 2.210", "Rh -2.696 3.107 -2.210", "Rh 1.345 0.777 4.417", "Rh -1.345 -0.777 -4.417", "Rh 0.000 -1.554 4.417", "Rh 1.345 -0.777 -4.417"]}, "run_times": ["r²SCAN relaxation of the perfect crystal, in the DFT code (1 atoms): 13 s on 8 vCPUs (AMD EPYC).", "r²SCAN relaxation of a fault, with single points of it and of the perfect crystal, in the DFT code (16 atoms): 461 s on 16 vCPUs (AMD EPYC).", "a search of a guest's sites and forms on the learned potential PET-MAD (192 atoms): 78 s on 16 vCPUs (Intel Xeon).", "r²SCAN runs of the wide cell without a guest, in the DFT code, 2 runs (192 atoms): 556 to 958 s each on 16 vCPUs (AMD EPYC, Intel Xeon).", "r²SCAN relaxation and single point of a guest at one site, in the DFT code, 5 runs (192 atoms): 1,776 to 5,824 s each on 32 vCPUs (AMD EPYC, Intel Xeon).", "PBEsol search for the perfect crystal's volume, in the DFT code (1 atoms): 7 s on 8 vCPUs (AMD EPYC).", "PBEsol single points on r²SCAN's structures, in the DFT code, 3 runs (192 atoms): 1,140 to 1,473 s each on 16 vCPUs (AMD EPYC, AMD EPYC 9755, Intel Xeon 6975P-C).", "RPBE search for the perfect crystal's volume, in the DFT code (1 atoms): 8 s on 8 vCPUs (AMD EPYC).", "RPBE single points on r²SCAN's structures, in the DFT code, 3 runs (192 atoms): 844 to 2,236 s each on 16 vCPUs (AMD EPYC 9755, Intel Xeon, Intel Xeon 6975P-C)."]}